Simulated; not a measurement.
{"formula": "FeIr3Al2", "space_group": "P4/mmm", "property": "Bader charges", "method": {"name": "r²SCAN, with Bader's analysis of the density", "program": "our DFT code", "known_error": "In our tests on over 100 crystals, our DFT code's and VASP's mean charges of an element differed by 0.01 e in the median, and by about 0.3 e at most, in perchlorates, where our DFT code's match a calculation with all the electrons."}, "notes": ["Sites are numbered by element in the order of the structure's list, and are given only where an element's atoms differ by 0.05 e or more.", "A Bader charge is not an oxidation state: in a salt it's usually smaller, and in an alloy it also counts how the atoms share the space.", "Our own script averages the atoms' charges, and gives any maximum of the density on a bond between two like atoms of a non-metal or metalloid to those atoms.", "Electrons between the atoms, as in an electride, count as an atom's unless the density has a maximum there.", "The values leave out spin–orbit coupling.", "The remaining notes are on the crystal's structure and ground state.", "r²SCAN puts the magnetic metals Cr, Fe and Co too low in energy beside many of their compounds, so one that has been made can seem unstable, most of all where that element is among its competing phases.", "r²SCAN can give a metal moments that are too large, or that the real one lacks, and can choose the wrong order."], "structure": {"cell": {"a": 2.99, "c": 9.036}, "sites": [["Fe", "1a", 0, 0, 0], ["Ir", "1d", 0.5, 0.5, 0.5], ["Ir", "2h", 0.5, 0.5, 0.1698], ["Al", "2g", 0, 0, 0.3325]], "relaxed_in": "r²SCAN", "starting_structure": "a calculated one from the Alexandria database"}, "values": {"mean_charges_e": {"Fe": 0.85, "Ir": -1.8, "Al": 2.28}, "charges_of_unlike_sites_e": {"Ir1": -2.21, "Ir2": -1.6}, "mean_basin_volumes_Å3": {"Fe": 9.3, "Ir": 21.1, "Al": 4.2}}, "ground_state": {"method": "r²SCAN", "program": "our DFT code", "energy_above_hull_meV_per_atom": 15, "magnetic_order": "ferromagnetic"}, "run_times": {"this_property": ["Our DFT code, r²SCAN single point with Bader charges (6 atoms, 1,152 k-points, spin-polarised): 52 s on 4 vCPUs (AMD EPYC)."]}}